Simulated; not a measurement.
{"formula": "Ru5Al4Ge", "space_group": "P4/mmm", "property": "surface energy and work function", "of": {"face": "(0 0 1)", "termination": "half a plane of Ge, with Ru at 1.45 Å beneath it as cut"}, "method": {"name": "r²SCAN on a slab", "program": "dft", "known_error": "In our r²SCAN tests, work functions were 0.2 eV too low on average and up to 0.7 (37 faces of 16 crystals), and five elements' mean surface energies within 21% of measurement; compounds' are untested."}, "notes": ["The surface stress is rough: in our test on one face of a metal, it went from 0.8 to 1.9 N/m with the mesh and the thickness.", "The cut leaves half of one plane on each side, and a face that ends in a whole plane can have very different values.", "The slab is bare and stoichiometric. A learned potential (PET-OMat) chose its cut and starting positions, from which r²SCAN relaxed it. A reconstruction may have been missed, and no other thickness was tried."], "values": {"surface_energy_J_per_m2": 1.99, "work_function_eV": 4.95, "tensile_surface_stress_averaged_over_directions_N_per_m": 0.9, "outer_atoms_move_out_from_slab_middle_A": {"Ge": -0.29}}, "structure": {"cell": {"a": 2.987, "c": 14.906}, "sites": [["Ru", "1a", 0, 0, 0], ["Ru", "2g", 0, 0, 0.1999], ["Ru", "2g", 0, 0, 0.4029], ["Al", "2h", 0.5, 0.5, 0.0995], ["Al", "2h", 0.5, 0.5, 0.2974], ["Ge", "1d", 0.5, 0.5, 0.5]], "relaxed_in": "r²SCAN", "starting_structure": "a calculated one from the Alexandria database", "slab": {"atoms": 20, "thickness_A": 14.9, "surface_cell": {"a": 4.22, "b": 4.22, "gamma": 90.0}}}, "ground_state": {"method": "r²SCAN", "program": "dft", "energy_above_hull_meV_per_atom": 21, "magnetic_order": "none"}, "notes_on_the_results": {"notes": ["The cut breaks 44.8 Ru–Ge (2.56 Å) and 11.2 Ru–Ru (2.90 Å) bonds per nm², besides 11.2 Al–Ge (3.02 Å) contacts, for the two new faces together."]}, "run_times": {"this_property": ["The learned potential PET-OMat, first guess at the structure, which DFT may not use (10 atoms): 9 s on 4 vCPUs (AMD EPYC).", "The learned potential PET-OMat, screening and relaxations of candidate slabs, 3 runs (at most 112 atoms): from 49 s (1 face) to 2.5 min (15 faces) on 16 vCPUs (AMD EPYC), summing to 4.3 min.", "r²SCAN relaxation in a fixed cell, 4 runs (cell with vacuum): from 29 s (20 atoms, 81 k-points, 4 steps) to 2.6 min (80 atoms, 21 k-points, 7 steps) on 16 vCPUs, summing to 4.8 min.", "r²SCAN single point, 8 runs: from 16 s (10 atoms, 1,748 k-points) to 1.9 min (80 atoms, 40 k-points, cell with vacuum) on 16 vCPUs, summing to 7.2 min.", "Together these used 4.4 vCPU-hours.", "These runs were for 4 cuts of its faces together."]}}